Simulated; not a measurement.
{"formula": "CuMgRhO4", "space_group": "Imma", "property": "electronic permittivity and Born charges", "method": {"name": "HSE06 perturbation theory, with the ions held, on the structure from r²SCAN, in its magnetic order", "program": "dft", "known_error": "In our tests of HSE06 on 15 magnetic insulators, beside four in which it gave no value or didn't finish, the electronic permittivity was typically 6% from the measured one, and no crystal's mean error was much over 10%, except in two compounds of Eu, whose values were 20 and 51% too high, but no tested crystal had a moment on a 4d or 5d metal."}, "notes": ["HSE06, or a U, can also open a gap in a crystal that is really a metal, and an insulator's response then doesn't apply to it.", "The structure's stability wasn't tested in HSE06.", "The remaining notes are on the crystal's structure and ground state.", "r²SCAN binds monovalent Cu in oxides too weakly against divalent Cu and the metal, by about 0.1 eV for each Cu atom in our test against measurement. So it makes Cu₂O unstable against CuO and Cu, though the real one is stable.", "Without a U, r²SCAN can turn an insulating oxide or halide with moments into a metal.", "r²SCAN can give a metal moments that are too large, or that the real one lacks, and can choose the wrong order."], "caution": "Some of these results are doubtful; see the notes after them.", "values": {"electronic_permittivity": null, "refractive_index": null, "principal_refractive_indices": null, "birefringence": null, "reflectance_below_the_gap": null, "electronic_polarisability_Å3_per_formula_unit": null, "electronic_permittivity_tensor": null, "born_charges_e": null}, "structure": {"cell": {"a": 5.895, "b": 6.03, "c": 8.42}, "sites": [["Cu", "4c", 0.25, 0.25, 0.25], ["Mg", "4e", 0, 0.25, 0.6293], ["Rh", "4a", 0, 0, 0], ["O", "8h", 0, 0.0232, 0.2401], ["O", "8i", 0.2291, 0.25, 1.0103]], "relaxed_in": "r²SCAN", "starting_structure": "a calculated one from the Alexandria database"}, "ground_state": {"method": "r²SCAN", "program": "dft", "energy_above_hull_meV_per_atom": 64, "magnetic_order": "ferromagnetic", "kind_of_order_is_decided_in_this_method": false}, "notes_on_the_results": {"notes": ["The DFT code puts the error of ε∞ from its k-points at 0.25, or 2.9% of its mean, which is within the 5% that we allow.", "The numbers that follow are only as calculated, and are too unsure to count as results. In HSE06 the least direct gap is under our limit of 0.3 eV, below which the response to a field may not be converged.", "Electronic permittivity ε∞, with the ions held: 8.86 along a, 7.13 along b and 9.83 along c, with a mean of 8.61. Well below the gap and above the vibrations, the mean gives a refractive index of 2.934, and the birefringence is 0.464.", "Born charges in e, as means over directions: Cu +2.91 (principal values +1.48, +2.74 and +4.50), Mg +2.38 (principal values +2.01, +2.47 and +2.66), Rh +2.48 (principal values +1.90, +2.00 and +3.53), O1 −1.89 (principal values −2.22, −1.85 and −1.59), O2 −1.99 (principal values −2.22, −2.03 and −1.74).", "The crystal has no gap in r²SCAN, and a separate run found one of 0.22 eV in HSE06.", "Where the gap without exact exchange is narrow or closed, as it is here, HSE06's electronic permittivity can be far off.", "The remaining notes are on the crystal's structure and ground state.", "The crystal's relaxation moved far from the starting structure.", "The magnetic order is undecided, since the lowest states are too close to rank with confidence."]}, "run_times": {"this_property": ["HSE06 single point (14 atoms, 4×4×4 k-mesh, spin-polarised): 40 s on 16 vCPUs (Intel Xeon).", "HSE06 DFPT permittivity and Born charges with their ground state (14 atoms, 4×4×4 k-mesh, 8×8×8 k-mesh for the field's response in a reduced basis, 3×3×3 k-mesh for the exact exchange in that response, spin-polarised): 26 min on 32 vCPUs (Intel Xeon).", "Together these used 14 vCPU-hours."]}}